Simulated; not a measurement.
{"formula": "Rb2Cu3PaCl12", "space_group": "C2/m", "property": "plasma frequency and Fermi velocity", "method": {"name": "r²SCAN+U+rVV10 (U = 3 eV on Cu)", "program": "The DFT code and BoltzTraP2 26.3.1", "known_error": "In our tests on 28 metals, its plasma frequencies missed the measured ones by 13% in the median and were mostly too high, most of all in the magnets Fe and FeSn, at 1.7 and 2.6 times the measured."}, "notes": ["BoltzTraP2 interpolated the bands from 14135 irreducible k-points. The sums over the Fermi surface are at 300 K, without spin–orbit coupling. The plasma frequency is Drude's, unscreened. All electrons are taken to have one mean free path λ, which isn't calculated. Correlations that make electrons heavier are left out.", "In reality an actinide's 5f bands are much changed by spin–orbit coupling and by correlation, which are left out, so these figures are only a rough guide wherever those bands reach the Fermi level.", "These figures depend on the U, and this method can leave a real Mott insulator metallic.", "These are the figures of the magnetic order that is given, and can change much with that order.", "The remaining notes are on the crystal's structure and ground state.", "Few compounds of Pa have been made, so a missing competing phase is likelier than usual.", "r²SCAN+U+rVV10 can choose the wrong magnetic order, or give one to a crystal that really has none."], "caution": "Some of these results are doubtful; see the notes after them.", "structure": {"cell": {"a": 12.818, "b": 8.823, "c": 9.888, "beta": 112.83}, "sites": [["Rb", "4i", 0.4298, 0, 0.7585], ["Cu", "2a", 0, 0, 0], ["Cu", "4e", 0.25, 0.25, 0], ["Pa", "2c", 0, 0, 0.5], ["Cl", "4i", 0.1883, 0, 0.4704], ["Cl", "4i", 0.3106, 0, 0.998], ["Cl", "8j", 0.0743, 0.2058, 0.6971], ["Cl", "8j", 0.13, 0.1818, 0.1148]], "relaxed_in": "r²SCAN+U+rVV10 (U = 3 eV on Cu)", "starting_structure": "a calculated one from the Alexandria database"}, "values": {"plasma_frequency_eV": 0.62, "rms_fermi_velocity_1e5_m_per_s": 2.45, "resistivity_times_mean_free_path_1e-16_ohm_m2": 357, "lowest_plasma_frequency_eV": 0.04, "highest_plasma_frequency_eV": 1.07, "resistivity_times_mean_free_path_along_best_axis_1e-16_ohm_m2": 124, "resistivity_times_mean_free_path_along_worst_axis_1e-16_ohm_m2": null, "spin_polarisation_of_current_percent": 98}, "ground_state": {"method": "r²SCAN+U+rVV10", "program": "dft", "energy_above_hull_meV_per_atom": 59, "magnetic_order": "ferrimagnetic", "kind_of_order_is_decided_in_this_method": false}, "notes_on_the_results": {"notes": ["The plasma frequency is 1.07 eV along b, 0.12 along a and 0.04 normal to the ab plane, with a root mean square of 0.62.", "The resistivity times λ is 124 × 10⁻¹⁶ Ω m² along b, 3400 along a and 48000 normal to the ab plane, with a harmonic mean of 357. A product of over 999 isn't given as a value, since it is only rough, and the k-mesh's noise can make it far too low.", "The mean plasma frequency is 0.06 eV for the spin of the positive moments and 0.62 eV for the spin of the negative moments, which add in squares. In these sums the two spins have 0.01 and 0.06 states per eV and atom, with root-mean-square velocities of 0.57 and 2.66 × 10⁵ m/s. With one relaxation time, the current's spin polarisation is 98%, in favour of the spin of the negative moments.", "These figures aren't quite converged: between the two densest k-meshes that were used, the lowest, the middle and the highest plasma frequency differ by 0.02, 0.01 and 0.05 eV, and their root mean square by 5%.", "A plasma frequency under 0.2 eV may be mostly the k-mesh's noise.", "Its free electrons move almost only along one direction. Such a metal often opens a gap by a Peierls distortion, which needs a larger cell or less symmetry than the relaxation allows.", "In this method it has few carriers, whose number rests on a slight overlap of the bands, so these figures are only rough.", "The remaining notes are on the crystal's structure and ground state.", "The crystal's relaxation began in space group R-3m with 18 atoms in the primitive cell, and didn't keep that symmetry.", "The crystal's strongest bonds, judged by their lengths, formed layers before its relaxation, and now form a three-dimensional network.", "The crystal comes out as a metal with its U, which suits insulators: a U favours moments, and an order of charges or orbitals that would open a gap can be missed.", "Spin–orbit coupling takes the ground state's density of states at the Fermi level from 0.07 to 0.23 per eV per atom."]}, "run_times": {"this_property": ["r²SCAN+U+rVV10 single point with band energies, 62 runs (18 atoms, 196 k-points, spin-polarised): from 2.7 min (bands at 46 k-points) to 9.3 min (bands at 456 k-points) on 16 vCPUs, summing to 5.5 h.", "BoltzTraP2, band interpolation and Boltzmann transport, 5 runs (18 atoms, 6 bands): from 3 s (46 irreducible k-points) to 38 s (2,341 irreducible k-points) on 4 vCPUs (AMD EPYC), summing to 51 s.", "BoltzTraP2, band interpolation and Boltzmann transport, 2 runs (18 atoms, 6 bands): 1.7 min (6,468 irreducible k-points) and 9.1 min (14,135 irreducible k-points) on 32 vCPUs.", "Together these used 94 vCPU-hours."]}}